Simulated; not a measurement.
{"material": "CrB₂ on Cd₂SeTe(110)", "family": "semiconductors under one contact", "design": {"semiconductor": "Cd2SeTe", "face": "(110)", "contact": "CrB2"}, "method": "Our DFT code. The contact is strained by up to 7% to fit the semiconductor's face, in up to eight orientations. For each, the learned potential PET-MAD searches where the two crystals end and how their outer atoms lie. Cells are ranked by its interface energy plus its energy for straining 1 nm of the contact. The lowest four, of those within 0.4 J/m² of the lowest, are relaxed in r²SCAN with PAW at 480 eV. Each alternates semiconductor and contact, with no vacuum and two interfaces, which are searched separately. Unless the face is polar, its barrier is the mean of the two. The electrostatic potential in the semiconductor's middle places the bulk's HSE06 band edges against r²SCAN's Fermi level, and the result is the mean over the cells. A cell's k-mesh is shifted to leave out the zone's centre and its other high-symmetry points, so that r²SCAN's narrow gap holds the Fermi level back less. VASP supplied the edges' small steps from the k-mesh to the true extrema, and the valence edge's rise by spin–orbit coupling.", "check_against_measurements": {"summary": "The calculated electron barriers were compared with 84 published values, for cleanly laid metals and a few silicides on 16 semiconductors, and their difference between two semiconductors under one contact was 0.42 eV off (root mean square), or 0.38 eV without two partly finished cases. Diamond, SiC, GaN and ZnO were then set aside, as their barriers had been 0.6 to 1.2 eV off in separate checks of changing the contact, and on the other eleven it was 0.30 eV off, against 0.58 eV for predicting none, with barriers that were 0.16 eV too low on average, and nearly 0.4 eV on ZnS, ZnTe and CdTe. The difference between two contacts on one III–V crystal was worse than predicting none, and so was that between two nitrides or other such compounds on Si or Ge. On Ge, counting a later comparison, six of the seven contacts that were calculated under 0.35 eV measure 0.49 to 0.60. The ordered alloys, InAs, GaSb, AlSb, AlP, BP, BAs, BeTe, CdSe, the polar faces of CdS, compound contacts on any of these but Si and Ge, hole barriers, interface energies and the effect of changing the face are unchecked.", "properties": {"electron barrier": {"bar": "missed, with an error in a change of 0.42 eV, against a bar of 0.40 and 1.50 for predicting no change, once two partly finished cases are counted", "least_change_taken_as_resolved": "0.45 eV"}}, "failed": {"a barrier's change between two contacts on one III–V crystal": "an error in a change of 0.22 eV, against a bar of 0.40 and 0.17 for predicting no change", "a barrier's change between two nitrides or other such compounds on Si or Ge": "an error in a change of 0.36 eV, against a bar of 0.40 and 0.26 for predicting no change"}}, "no_result": "4 of its 4 cells gave no result, as their electrons didn't reach self-consistency, their distances or energies were impossible, or their runs were lost.", "run_times": ["structure search with the learned potential PET-MAD, 6 runs (151 to 291 atoms): 987 to 2,391 s each on 16 vCPUs (AMD EPYC)."]}